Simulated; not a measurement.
{"formula": "Pa2MoO6", "space_group": "I4/mmm", "property": "refractive index and optical absorption", "method": {"name": "r²SCAN by independent particles, moved to HSE06's gap, without excitons, local fields, phonons or spin–orbit coupling", "program": "dft", "known_error": "In our tests on 54 crystals with direct gaps over 1.2 eV, it missed the refractive index measured below the gap by 3% on average, while Abbe numbers were about a quarter too high, and absorption near the edge was often only half the measured."}, "notes": ["The onsets share the error of HSE06's gap. In our three tests on gaps that end in an empty f level, HSE06 without spin–orbit coupling lay 0 to 1.1 eV above the measured optical gap.", "Coordinates of k are in the reciprocal axes of the conventional cell.", "The remaining notes are on the crystal's structure and ground state.", "Few compounds of Pa have been made, so a missing competing phase is likelier than usual.", "The ground state's two gaps alone don't show whether spin–orbit coupling has inverted the bands.", "Where empty 5f levels set the gap, that in r²SCAN can be far narrower than a hybrid functional's, and we haven't tested it against measurement."], "caution": "Some of these results are doubtful; see the notes after them.", "values": {"refractive_index_at_long_wavelengths": 3.91, "electronic_permittivity": 15.3, "refractive_index_at_589_nm": 1.81, "refractive_index_at_589_nm_by_polarisation": {"across c": 2.05, "along c": 1.27}, "birefringence_at_long_wavelengths": 0.957, "birefringence_at_589_nm": 0.778, "abbe_number": null, "onset_of_direct_absorption_at_1_per_μm_eV": 0.74, "onset_above_band_gap_eV": 0.14, "onset_of_direct_absorption_at_10_per_μm_eV": 1.03, "direct_absorption_at_589_nm_per_μm": 48, "efficiency_of_an_ideal_solar_cell_0.5_μm_thick_by_direct_absorption_percent": 17.6}, "structure": {"cell": {"a": 3.783, "c": 15.338}, "sites": [["Pa", "4e", 0, 0, 0.3435], ["Mo", "2a", 0, 0, 0], ["O", "4d", 0, 0.5, 0.25], ["O", "8g", 0, 0.5, 0.079]], "relaxed_in": "r²SCAN", "starting_structure": "a calculated one from the Alexandria database"}, "ground_state": {"method": "r²SCAN", "program": "dft", "energy_above_hull_meV_per_atom": 169, "magnetic_order": "none"}, "notes_on_the_results": {"notes": ["Every transition is moved up by 0.53 eV, which makes the least direct gap 0.74 eV, as in HSE06. The band gap in HSE06 is 0.60 eV, and without phonons nothing is absorbed between the two.", "The transition across r²SCAN's least direct gap, at a point near k = (0.26, 0.26, 0), is weak: its Kane energy 2|p|²/m is 0.04 eV, as a mean over polarisations (0.00 across c and 0.11 along c). No transition at that point up to 3.0 eV higher has a mean Kane energy of 1 eV.", "Some polarisation reaches 1 per μm at 0.74 eV, and at 0.85 eV all of them do, a spread of 0.11 eV. By axis, it is first reached at 0.85 eV across c and 0.74 eV along c.", "Up to 8 eV, the mean ε₂, smoothed by 0.1 eV, has peaks of 25 at 1.4 eV, 3.0 at 3.8 eV, 6.4 at 5.9 eV and 6.3 at 7.2 eV.", "Light of 589 nm lies above the direct gap, so the index there is the real part of a complex one, which we haven't tested and which can change fast with the wavelength. The mean index doesn't rise from 656 nm to 486, where it is 1.88 and 0.59, so it has no Abbe number.", "Sunlight (AM1.5G) offers 62.2 mA/cm² above the band gap of 0.60 eV, of which a film 500 nm thick on a mirror, with no reflection at its front, absorbs 57.9 by direct transitions. With only the radiative loss of a perfect absorber with that gap, a film's efficiency would be 17.6%. That is as uncertain as the absorption near the edge.", "The shift exceeds the gap that it corrects, so the strength of the absorption near the edge is uncertain. If p, d or f levels of Pa form a band edge, spin–orbit coupling mixes them, which can brighten a weak or forbidden transition, though not one that parity forbids, and can shrink the spread between polarisations. r²SCAN misplaces the f levels of Pa, so the transitions from or to them are unreliable.", "Where absorption is strong near so narrow a direct gap, a small error in that gap changes the index greatly, even at long wavelengths. So the index, the permittivity and any birefringence may be far off."]}, "run_times": {"this_property": ["HSE06 single point with band energies, 2 runs (9 atoms, 147 k-points): 2.1 min (bands at 9 k-points) and 3.7 min (bands at 8 k-points) on 16 vCPUs (Intel Xeon).", "HSE06 single point (9 atoms, 147 k-points): 16 s on 16 vCPUs (AMD EPYC).", "r²SCAN single point with independent-particle optics (9 atoms, 400 k-points, 200-point k-mesh for the optics, 93 bands, k·p interpolation between the k-points): 46 s on 4 vCPUs (Intel Xeon).", "r²SCAN single point with independent-particle optics (9 atoms, 400 k-points, 1 k-point for the optics, 40 empty bands): 25 s on 4 vCPUs (Intel Xeon).", "Together these used 1.7 vCPU-hours."]}}